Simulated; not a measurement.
{"formula": "Nb6RuAl", "space_group": "Pm-3", "property": "electric field gradients and quadrupole couplings", "method": {"name": "r²SCAN", "program": "dft", "known_error": "In our tests on 74 crystals, 83 quadrupole couplings of various elements lay typically 10% from the measured ones, and within 25% four times in five, though small ones can be far off."}, "notes": ["The gradients are for atoms at rest. Vzz is the tensor's principal value of largest size. A coupling is the size of eQVzz/h, for the isotope's tabulated quadrupole moment Q (Stone, IAEA, INDC(NDS)-0833, 2021)."], "values": {"sites": {"Nb": {"Vzz_1e21_V_per_m2": 11.1, "asymmetry": 0.62, "Vzz_axis": "along ⟨100⟩ (towards a neighbouring Nb)", "isotope": "93Nb", "quadrupole_coupling_size_MHz": 86.0, "highest_NQR_line_MHz": 13.9}, "Ru": {"Vzz_1e21_V_per_m2": 0.0}, "Al": {"Vzz_1e21_V_per_m2": 0.0}}}, "structure": {"cell": {"a": 5.157}, "sites": [["Nb", "6f", 0.2456, 0, 0.5], ["Ru", "1a", 0, 0, 0], ["Al", "1b", 0.5, 0.5, 0.5]], "relaxed_in": "r²SCAN", "starting_structure": "a calculated one from the Alexandria database"}, "ground_state": {"method": "r²SCAN", "program": "dft", "energy_above_hull_meV_per_atom": 0, "magnetic_order": "none"}, "notes_on_the_results": {"notes": ["By Löwdin's projections, Nb's d orbitals hold 4.34 electrons, and dxy + dx²−y² − (dxz + dyz)/2 − dz² is −0.28, with z along the axis of Vzz. These counts move charge from anions to cations, so they compare only between sites with like neighbours, and to about 0.03 electron. A positive imbalance makes Vzz more positive, but uneven p orbitals, which aren't counted, often outweigh it."]}, "run_times": {"this_property": ["r²SCAN single point with electric field gradients (8 atoms, 2,662 k-points): 9 s on 16 vCPUs (AMD EPYC).", "r²SCAN single point with electric field gradients (8 atoms, 1,372 k-points): 13 s on 4 vCPUs (AMD EPYC).", "r²SCAN single point (8 atoms, 686 k-points): 11 s on 4 vCPUs (AMD EPYC).", "Together these used 4.0 vCPU-minutes."]}}